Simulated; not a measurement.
{"formula": "SrBiMn2O6", "space_group": "Cm", "property": "orbital make-up of the electronic states", "method": {"name": "r²SCAN+U (U = 1.7 eV on Mn), with Löwdin's projections of the states", "program": "our DFT code", "known_error": "In our tests on eleven compounds of Cr to Ni, VASP's U, which acts on other orbitals than our DFT code's, gave the d states 1 to 9 points more of the valence edge, in one made the lowest empty state another band's, and moved the d states' centre up by up to 0.4 eV and the anion's p down by up to 0.6 in the five where those were compared, while another choice of orbitals often changes a share by 10 to 60% of itself."}, "notes": ["Our DFT code projects the states on free atoms' orbitals, made orthogonal by Löwdin's method, and our own script averages over energy, so counts and shares are approximate.", "A shell's centre is the mean energy of the middle 80% of its filled states, over all its element's atoms, and its marks are the means around their 10% and 90% points. Its count includes its share of the bonds, so a formally empty shell has one too.", "What a shell has below the lowest energy that is counted, as in the 2s bands of N, O and F, is left out, so its count can be short.", "Energies are from the Fermi level, and states are counted down to −12 eV, or −17 for Bi 6s. A shell may have gaps between its marks, so its centre is a mean and needn't be a level. Weight in a distant band can pull a mark far out, and the centre too.", "The U lowers the filled states of the shell that it acts on and raises the empty ones, so these figures depend on its size.", "Densities of states are of both spins, and are converged to about 5%, except beside narrow peaks and in dips. Those at the Fermi level are averaged over about 0.1 eV, so beside a steep edge they take in its tail.", "The rest of the states lies in shells that aren't named, such as most elements' outer s, or in no orbital, as between the atoms. Most metals' empty p shells aren't projected on, so their neighbours' counts and shares take in part of that weight.", "The empty d shell of Sr is projected on for the shares, and not for the counts.", "The d shell of Sr is wide enough to take in part of the neighbours' states, so its weight at the Fermi level can be too high.", "These states are calculated without spin–orbit coupling, which would split Bi 6p.", "The remaining notes are on the crystal's structure and ground state.", "r²SCAN+U can choose the wrong magnetic order, or give one to a crystal that really has none."], "caution": "The crystal's structure or ground state is in some doubt; see the notes after the results.", "structure": {"cell": {"a": 7.772, "b": 7.717, "c": 5.488, "beta": 134.58}, "sites": [["Sr", "2a", 0, 0, 0], ["Bi", "2a", 0.4357, 0, 0.9473], ["Mn", "4b", 0.0086, 0.2541, 0.5051], ["O", "2a", 0.0192, 0, 0.5377], ["O", "2a", 0.542, 0, 0.5016], ["O", "4b", 0.2732, 0.2174, 0.5254], ["O", "4b", 0.2748, 0.2388, 0.0106]], "relaxed_in": "r²SCAN+U (U = 1.7 eV on Mn)", "starting_structure": "a calculated one from the Alexandria database"}, "values": {"filled_shells": {"Bi 6s": {"electrons_per_atom": 1.8, "centre_eV": -9.28, "lower_mark_eV": -10.5, "upper_mark_eV": -2.4}, "Bi 6p": {"electrons_per_atom": 1.3, "centre_eV": -4.3, "lower_mark_eV": -6.3, "upper_mark_eV": -2.0}, "Mn 3d": {"electrons_per_atom": 4.9, "centre_eV": -4.4, "lower_mark_eV": -6.3, "upper_mark_eV": -1.5}, "O 2p": {"electrons_per_atom": 5.1, "centre_eV": -3.46, "lower_mark_eV": -6.1, "upper_mark_eV": -1.5}}, "states_at_the_fermi_level_per_eV_per_atom": 0.11, "mean_states_per_eV_per_atom_in_ranges_from_the_fermi_level": {"−1.5 to 0 eV": 0.24, "−0.3 to 0 eV": 0.14, "0 to 0.3 eV": 0.097, "0 to 1.5 eV": 0.092}, "shares_at_the_fermi_level_percent": {"Mn 3d": 53, "O 2p": 38, "the rest": 8}, "states_at_the_fermi_level_per_eV_per_atom_of_its_element": {"Sr 4d": 0.003, "Bi 6s": 0.004, "Bi 6p": 0.004, "Mn 3d": 0.29, "O 2p": 0.069}}, "ground_state": {"method": "r²SCAN+U", "program": "our DFT code", "energy_above_hull_meV_per_atom": 10, "magnetic_order": "ferromagnetic"}, "notes_on_the_results": {"notes": ["Within 1.5 eV of the Fermi level the density of states, per eV and atom and averaged over about 0.1 eV, is highest (1.08) at the lower end of that range. Within 1.5 eV of the Fermi level it is lowest (0.072) at −0.75 eV.", "The remaining notes are on the crystal's structure and ground state.", "The electrons with a U may settle in several states, and this is the lowest that a search found in this cell.", "The crystal comes out as a metal with its U, which suits insulators: a U favours moments, and an order of charges or orbitals that would open a gap can be missed."]}, "run_times": {"this_property": ["Our DFT code, r²SCAN+U single point with density of states, 2 runs (10 atoms, 576 k-points, 3,825-point k-mesh for the density of states, spin-polarised): 3.9 to 5.5 min each on 16 vCPUs (Intel Xeon).", "Of these, the runs added for the analysis of the shells (methods run: r²SCAN+U) used 62 vCPU-minutes.", "Of these, the runs added for the analysis of the Fermi level (methods run: r²SCAN+U) used 87 vCPU-minutes.", "A calculation may also rest on runs that weren't added for it."]}}